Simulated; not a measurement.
{"formula": "CaAsP2", "space_group": "P-1", "property": "Bader charges", "method": {"name": "r²SCAN, with Bader's analysis of the density", "program": "our DFT code", "known_error": "In our tests on over 100 crystals, our DFT code's and VASP's mean charges of an element differed by 0.01 e in the median, and by about 0.3 e at most, in perchlorates, where our DFT code's match a calculation with all the electrons."}, "notes": ["Sites are numbered by element in the order of the structure's list, and are given only where an element's atoms differ by 0.05 e or more.", "A Bader charge is not an oxidation state: in a salt it's usually smaller, and in an alloy it also counts how the atoms share the space.", "Our own script averages the atoms' charges, and gives any maximum of the density on a bond between two like atoms of a non-metal or metalloid to those atoms.", "Electrons between the atoms, as in an electride, count as an atom's unless the density has a maximum there."], "caution": "The crystal's structure or ground state is in some doubt; see the notes after the results.", "values": {"mean_charges_e": {"Ca": 1.45, "As": -0.58, "P": -0.43}, "charges_of_unlike_sites_e": {"P1": -0.61, "P2": -0.25}, "mean_basin_volumes_Å3": {"Ca": 14.1, "As": 26.6, "P": 22.3}}, "structure": {"cell": {"a": 5.667, "b": 5.746, "c": 5.797, "alpha": 69.44, "beta": 79.84, "gamma": 75.61}, "sites": [["Ca", "2i", 0.1826, 0.1389, 0.1477], ["As", "2i", 0.3597, 0.6883, 0.8885], ["P", "2i", 0.0972, 0.302, 0.5975], ["P", "2i", 0.4883, 0.3042, 0.513]], "relaxed_in": "r²SCAN", "starting_structure": "a calculated one, made by putting other elements into a structure from the Materials Project or the Crystallography Open Database and relaxing it with the learned potential PET-OMat"}, "ground_state": {"method": "r²SCAN", "program": "our DFT code", "energy_above_hull_meV_per_atom": 9, "magnetic_order": "none"}, "notes_on_the_results": {"notes": ["The remaining notes are on the crystal's structure and ground state.", "The ground state's bands, in r²SCAN, touch or overlap only slightly, and that functional can close a real gap."]}, "run_times": {"this_property": ["Our DFT code, r²SCAN single point with Bader charges (8 atoms, 576 k-points): 17 s on 16 vCPUs (AMD EPYC)."]}}